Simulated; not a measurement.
{"formula": "TlCu2SeS2", "space_group": "Cc", "property": "band gap", "method": {"name": "HSE06, without phonons or spin–orbit coupling, but for the values that name the coupling", "program": "dft", "known_error": "In our tests HSE06 closed several narrow gaps, of up to 0.3 eV, and an optical one of 0.75 eV. A zero can also be false where the real crystal has a lower symmetry."}, "notes": ["The calculation keeps the crystal's symmetry, so it could miss a gap that needs orbitals or charges to order, or atoms to pair."], "structure": {"cell": {"a": 6.833, "b": 11.789, "c": 6.767, "beta": 109.48}, "sites": [["Tl", "4a", 0, 0.0901, 0], ["Cu", "4a", 0.0072, 0.4264, 0.019], ["Cu", "4a", 0.0189, 0.2559, 0.5004], ["Se", "4a", 0.1511, 0.2732, 0.8743], ["S", "4a", 0.1007, 0.4192, 0.3723], ["S", "4a", 0.156, 0.0975, 0.4087]], "relaxed_in": "r²SCAN", "starting_structure": "a calculated one from the Open Quantum Materials Database"}, "values": {"band_gap_eV": 0.0, "band_gap_with_spin_orbit_eV": 0.0}, "ground_state": {"method": "r²SCAN", "program": "dft", "energy_above_hull_meV_per_atom": 19, "band_gap_eV": 0.0, "band_gap_with_spin_orbit_eV": 0.0, "magnetic_order": "none"}, "notes_on_the_results": {"notes": ["When HSE06 is made self-consistent with spin–orbit coupling, there is still no gap."]}, "run_times": {"this_property": ["HSE06 single point with band energies (12 atoms, 4×4×4 k-mesh, bands at 4 k-points): 76 s on 16 vCPUs (Intel Xeon).", "HSE06 single point (12 atoms, 4×4×4 k-mesh): 79 s on 16 vCPUs (Intel Xeon).", "r²SCAN+SOC single point with band energies (12 atoms, 5×5×5 k-mesh, with a search for the band edges over many further k-points): 2.0 min on 16 vCPUs (Intel Xeon).", "HSE06+SOC single point with band energies (12 atoms, 4×4×4 k-mesh, bands at 3 k-points): 8.2 min on 32 vCPUs (Intel Xeon).", "Together these used 5.6 vCPU-hours."]}}